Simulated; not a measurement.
{"formula": "Ba2Pd2Al", "space_group": "Fdd2", "property": "relaxed structure and formation energy", "method": {"name": "r²SCAN", "program": "dft", "known_error": "On alloys and other crystals with few anions or none in our tests, it missed measured formation enthalpies by 0.05 eV per atom and volumes by 1.5% on average. Its competing phases and elements may have used any of our builds. Put on one zero, their energies agreed within 0.13 meV per atom in nine of ten, but about one magnetic run in fifty ended in another state."}, "notes": ["A learned potential took the relaxation's first steps, and DFT finished it. No distortion of lower symmetry was looked for, except any that an order of spins or orbitals brings, so the crystal may be unstable against one.", "The hull is built from a list of measured and predicted phases of these elements, in the same method. Most of those were relaxed by a learned potential and then loosely by DFT, which in a few left the potential's cell as it was.", "In our tests the cohesive energies of 22 transition metals missed by 0.4 eV per atom on average, and a compound carries its elements' errors in proportion.", "The states at the Fermi level are averaged over about 0.1 eV.", "The formation energy is relative to bcc Ba, fcc Pd (ferromagnetic in r²SCAN, unlike the real metal; the moments lower that metal by about 10 meV per Pd atom) and fcc Al."], "caution": "Some of these results are doubtful; see the notes after them.", "structure": {"cell": {"a": 11.023, "b": 15.727, "c": 6.306}, "sites": [["Ba", "16b", 0.0796, 0.1995, 0], ["Pd", "16b", 0.0925, 0.13, 0.4899], ["Al", "8a", 0, 0, 0.2872]], "relaxed_in": "r²SCAN", "before_relaxation": {"source": "a calculated one, made by putting other elements into a structure from the Materials Project or the Crystallography Open Database and relaxing it with the learned potential PET-OMat", "space_group": "Fdd2", "cell": {"a": 10.931, "b": 15.838, "c": 6.462}, "sites": [["Ba", "16b", 0.0813, 0.2008, 0], ["Pd", "16b", 0.0911, 0.1285, 0.4924], ["Al", "8a", 0, 0, 0.2811]]}}, "values": {"formation_energy_eV_per_atom": -0.609, "energy_above_hull_meV_per_atom": 32, "cohesive_energy_eV_per_atom": 3.78, "band_gap_eV": 0.0, "states_at_fermi_level_per_eV_per_atom": 0.64, "unenhanced_sommerfeld_coefficient_mJ_per_K2_per_mol_of_atoms": 1.51, "density_g_per_cm3": 6.25, "volume_Å3_per_atom": 27.33, "magnetic_order": "none", "dimensions_of_bonding": 3, "is_polar": true, "nearest_neighbours_Å": {"Pd–Al": 2.58, "Ba–Pd": 3.27}, "neighbours": {"Ba": "6 Pd at 3.27 to 3.56 Å, 4 Al (1 at 3.56, 2 at 3.73 and 1 at 3.95 Å) and 5 Ba (2 at 3.94, 2 at 3.95 and 1 at 4.08 Å)", "Pd": "2 Al at 2.58 and 2.62 Å (153° apart), 2 Pd at 3.18 Å and 6 Ba at 3.27 to 3.56 Å", "Al": "4 Pd (2 at 2.58 and 2 at 2.62 Å) and 8 Ba (2 at 3.56, 4 at 3.73 and 2 at 3.95 Å) [icosahedron]"}, "lowest_mixture_of_other_formulas": [{"formula": "Ba2Pd", "space_group": "R3m", "share_of_atoms": 0.6, "formation_energy_eV_per_atom": -0.452, "structure_is_from": "OQMD"}, {"formula": "PdAl", "space_group": "P2_13", "share_of_atoms": 0.4, "formation_energy_eV_per_atom": -0.926, "structure_is_from": "the Materials Project"}], "energy_above_that_mixture_meV_per_atom": 32}, "notes_on_the_results": {"notes": ["Another structure of this formula, one from Alexandria in space group R-3m, lies 21 meV per atom below the crystal. That structure has a formation energy of −0.630 eV per atom and 32.5 Å³ per atom, and is listed with 5 atoms in its primitive cell. On its own mesh of k-points, that structure's gap is zero in r²SCAN.", "The relaxed crystal is itself among the listed phases, one built by analogy with a form of Sr₂Pd₂Al.", "No lower state came from starting with parallel spins."]}, "run_times": {"relaxation_and_ground_state": ["The learned potential PET-MAD, first guess at the structure, which DFT may not use (10 atoms): 12 s on 4 vCPUs (AMD EPYC).", "r²SCAN single point, 5 runs (10 atoms): from 9 s (144 k-points, light settings) to 33 s (144 k-points, spin-polarised, light settings) on 4 vCPUs, summing to 2.0 min.", "r²SCAN relaxation (10 atoms, 144 k-points, 5 steps): 11 s on 16 vCPUs (AMD EPYC).", "r²SCAN single point with band energies (10 atoms, 160 k-points, bands at 160 k-points): 19 s on 16 vCPUs (AMD EPYC).", "Together these used 17 vCPU-minutes."]}}